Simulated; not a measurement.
{"formula": "LaMgNiAl", "space_group": "Amm2", "property": "plasma frequency and Fermi velocity", "method": {"name": "r²SCAN", "program": "The DFT code and BoltzTraP2 26.3.1", "known_error": "In our tests on 28 metals, its plasma frequencies missed the measured ones by 13% in the median and were mostly too high, most of all in the magnets Fe and FeSn, at 1.7 and 2.6 times the measured."}, "notes": ["BoltzTraP2 interpolated the bands from 560 irreducible k-points. The sums over the Fermi surface are at 300 K, without spin–orbit coupling. The plasma frequency is Drude's, unscreened. All electrons are taken to have one mean free path λ, which isn't calculated. Correlations that make electrons heavier are left out."], "values": {"plasma_frequency_eV": 3.02, "rms_fermi_velocity_1e5_m_per_s": 4.12, "resistivity_times_mean_free_path_1e-16_ohm_m2": 23.0, "lowest_plasma_frequency_eV": 2.81, "highest_plasma_frequency_eV": 3.38, "resistivity_times_mean_free_path_along_best_axis_1e-16_ohm_m2": 19.6, "resistivity_times_mean_free_path_along_worst_axis_1e-16_ohm_m2": 25.3}, "structure": {"cell": {"a": 7.527, "b": 4.347, "c": 10.005}, "sites": [["La", "2a", 0, 0, 0], ["La", "2b", 0.5, 0, 0.1074], ["Mg", "4c", 0.1992, 0, 0.7182], ["Ni", "2a", 0, 0, 0.2866], ["Ni", "2b", 0.5, 0, 0.8561], ["Al", "4c", 0.3089, 0, 0.3965]], "relaxed_in": "r²SCAN", "starting_structure": "a calculated one from the Open Quantum Materials Database"}, "ground_state": {"method": "r²SCAN", "program": "dft", "energy_above_hull_meV_per_atom": 34, "magnetic_order": "none"}, "notes_on_the_results": {"notes": ["The plasma frequency is 3.38 eV along b, 2.85 along c and 2.81 along a, with a root mean square of 3.02. On their own k-mesh, these sums have 0.42 states per eV and atom at the Fermi level.", "The resistivity times λ is 19.6 × 10⁻¹⁶ Ω m² along b, 25.2 along c and 25.3 along a, with a harmonic mean of 23.0."]}, "run_times": {"this_property": ["r²SCAN single point with band energies (8 atoms, 288 k-points, bands at 90 k-points): 28 s on 4 vCPUs (AMD EPYC).", "r²SCAN single point with band energies, 4 runs (8 atoms, 288 k-points): from 14 s (bands at 228 k-points) to 17 s (bands at 560 k-points) on 16 vCPUs (AMD EPYC), summing to 61 s.", "BoltzTraP2, band interpolation and Boltzmann transport, 3 runs (8 atoms, 5 bands): from 2 s (90 irreducible k-points) to 4 s (560 irreducible k-points) on 4 vCPUs (AMD EPYC), summing to 9 s.", "Together these used 19 vCPU-minutes."]}}